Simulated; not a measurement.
{"formula": "BaBe2VF8", "space_group": "R-3", "property": "refractive index and optical absorption", "method": {"name": "r²SCAN+U by independent particles, moved to HSE06's gap, without excitons, local fields, phonons or spin–orbit coupling", "program": "dft", "known_error": "We have no test on magnets, and in our tests on 54 other crystals with direct gaps over 1.2 eV, it missed the refractive index measured below the gap by 3% on average."}, "notes": ["In a magnet one shift for all transitions is crude, and those within an ion's own shell, which colour many such crystals, are missing.", "The onsets share the error of HSE06's gap. In our tests on 44 magnetic insulators of 3d metals, HSE06 missed the measured gap, mostly an edge of absorption, by 0.7 eV on average, and was usually too wide.", "The remaining notes are on the crystal's structure and ground state.", "In our tests on five chlorides and bromides, the gap in r²SCAN with a U was up to 1.5 eV too narrow. We have tested no fluoride, whose gap may be several eV too narrow.", "r²SCAN+U can choose the wrong magnetic order, or give one to a crystal that really has none."], "caution": "The crystal's structure or ground state is in some doubt; see the notes after the results.", "values": {"refractive_index_at_long_wavelengths": 1.48, "electronic_permittivity": 2.19, "refractive_index_at_589_nm": 1.49, "refractive_index_at_589_nm_by_polarisation": {"across c": 1.49, "along c": 1.48}, "birefringence_at_long_wavelengths": 0.005, "birefringence_at_589_nm": 0.005, "abbe_number": 100, "onset_of_direct_absorption_at_1_per_μm_eV": 8.6, "onset_above_band_gap_eV": 3.89, "onset_of_direct_absorption_at_10_per_μm_eV": 10.25, "direct_absorption_at_589_nm_per_μm": 0, "efficiency_of_an_ideal_solar_cell_0.5_μm_thick_by_direct_absorption_percent": 0.0}, "structure": {"cell": {"a": 4.87, "c": 21.319}, "sites": [["Ba", "3a", 0, 0, 0], ["Be", "6c", 0, 0, 0.2456], ["V", "3b", 0, 0, 0.5], ["F", "6c", 0, 0, 0.3186], ["F", "18f", 0.006, 0.307, 0.2254]], "relaxed_in": "r²SCAN+U (U = 1 eV on V)", "starting_structure": "a calculated one from the Alexandria database"}, "ground_state": {"method": "r²SCAN+U", "program": "dft", "energy_above_hull_meV_per_atom": 9, "magnetic_order": "ferromagnetic", "kind_of_order_is_decided_in_this_method": false}, "notes_on_the_results": {"notes": ["Every transition is moved up by 1.00 eV, which makes the least direct gap 4.71 eV, as in HSE06. That is also its band gap.", "The transition across r²SCAN+U's least direct gap, at Γ, is forbidden or nearly so: its Kane energy 2|p|²/m is under 0.01 eV. No transition at that point up to 3.0 eV higher has a mean Kane energy of 1 eV.", "Direct absorption that is under 1 per μm, but can still matter in a thick piece, begins at the least direct gap of 4.71 eV.", "Some polarisation reaches 1 per μm at 5.96 eV, and each has done so by 6.83 eV. But they don't all reach it at once until 8.63 eV. By axis, it is first reached at 6.83 eV across c and 5.96 eV along c.", "The remaining notes are on the crystal's structure and ground state.", "The magnetic order is undecided, since the lowest states are too close to rank with confidence.", "The gap depends on the order: in r²SCAN+U and on the same k-points, another state, with opposed spins and no net moment, has a gap that is 0.16 eV wider."]}, "run_times": {"this_property": ["HSE06 single point (12 atoms, 32 k-points, spin-polarised): 19 s on 16 vCPUs (Intel Xeon).", "r²SCAN+U single point with independent-particle optics (12 atoms, 256 k-points, 87 bands, k·p interpolation between the k-points, spin-polarised): 29 s on 16 vCPUs (Intel Xeon).", "r²SCAN+U single point with independent-particle optics (12 atoms, 256 k-points, 1 k-point for the optics, 31 empty bands, spin-polarised): 19 s on 16 vCPUs (Intel Xeon).", "Together these used 18 vCPU-minutes."]}}